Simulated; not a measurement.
{"formula": "Mg2CdTeSe2", "space_group": "Cmc2_1", "property": "Bader charges", "method": {"name": "r²SCAN+rVV10, with Bader's analysis of the density", "program": "our DFT code", "known_error": "In our tests on over 100 crystals, our DFT code's and VASP's mean charges of an element differed by 0.01 e in the median, and by about 0.3 e at most, in perchlorates, where our DFT code's match a calculation with all the electrons."}, "notes": ["A Bader charge is not an oxidation state: in a salt it's usually smaller, and in an alloy it also counts how the atoms share the space.", "Our own script averages the atoms' charges, and gives any maximum of the density on a bond between two like atoms of a non-metal or metalloid to those atoms.", "The values leave out spin–orbit coupling.", "The remaining notes are on the crystal's structure and ground state.", "The gap in r²SCAN+rVV10 is typically 20 to 30% too narrow, by our tests.", "With spin–orbit coupling a gap in r²SCAN+rVV10 is usually too narrow, so it needn't be nearer the real one than the gap without."], "values": {"mean_charges_e": {"Mg": 1.64, "Cd": 0.73, "Te": -1.1, "Se": -1.45}, "mean_basin_volumes_Å3": {"Mg": 7.0, "Cd": 22.7, "Te": 49.3, "Se": 43.6}}, "structure": {"cell": {"a": 13.077, "b": 7.498, "c": 7.064}, "sites": [["Mg", "8b", 0.1778, 0.156, 0], ["Cd", "4a", 0, 0.3163, 0.4743], ["Te", "4a", 0, 0.3206, 0.8734], ["Se", "8b", 0.1733, 0.1613, 0.3641]], "relaxed_in": "r²SCAN+rVV10", "starting_structure": "a calculated one from the Alexandria database"}, "ground_state": {"method": "r²SCAN+rVV10", "program": "our DFT code", "energy_above_hull_meV_per_atom": 57, "magnetic_order": "none"}, "run_times": {"this_property": ["Our DFT code, r²SCAN+rVV10 single point with Bader charges (12 atoms, 120 k-points): 32 s on 4 vCPUs (AMD EPYC)."]}}